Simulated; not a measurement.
{"formula": "KNpF8", "space_group": "P4/nmm", "property": "refractive index and optical absorption", "method": {"name": "r²SCAN with spin–orbit coupling, by independent particles, with the shift that would give HSE06's gap without the coupling, and without excitons, local fields or phonons", "program": "dft", "known_error": "In our tests it missed 15 measured gaps of compounds of Tl, Pb or Bi by 0.4 eV on average, mostly too low, and eight refractive indices were 4% too high."}, "notes": ["Each transition is smeared by 0.1 eV, which limits how well an onset is placed.", "The remaining notes are on the crystal's structure and ground state.", "Where empty 5f levels set the gap, that in r²SCAN can be far narrower than a hybrid functional's, and we haven't tested it against measurement.", "With spin–orbit coupling a gap in r²SCAN is usually too narrow, so it needn't be nearer the real one than the gap without."], "structure": {"origin_choice": 2, "cell": {"a": 7.464, "c": 5.251}, "sites": [["K", "2a", 0.75, 0.25, 0], ["Np", "2c", 0.25, 0.25, 0.4091], ["F", "8i", 0.25, 0.0187, 0.6233], ["F", "8j", 0.0885, 0.0885, 0.185]], "relaxed_in": "r²SCAN", "starting_structure": "a guess, made by putting other elements into another crystal's structure, and relaxing or resizing it with learned potentials"}, "values": {"refractive_index_at_long_wavelengths": 1.86, "electronic_permittivity": 3.45, "refractive_index_at_589_nm": 1.98, "refractive_index_at_589_nm_by_polarisation": {"across c": 1.98, "along c": 1.99}, "birefringence_at_long_wavelengths": 0.016, "birefringence_at_589_nm": 0.01, "abbe_number": 6.4, "onset_of_direct_absorption_at_1_per_μm_eV": 2.79, "onset_above_band_gap_eV": 0.0, "onset_of_direct_absorption_at_10_per_μm_eV": 3.26, "direct_absorption_at_589_nm_per_μm": 0, "efficiency_of_an_ideal_solar_cell_0.5_μm_thick_by_direct_absorption_percent": 7.2}, "ground_state": {"method": "r²SCAN", "program": "dft", "energy_above_hull_meV_per_atom": 5, "magnetic_order": "none"}, "notes_on_the_results": {"notes": ["Every transition is moved up by 1.31 eV, which without the coupling would make the least direct gap 3.42 eV, as in HSE06. The coupling narrows r²SCAN's least direct gap by 0.63 eV, to 1.48 eV, which the shift makes 2.79 eV. It narrows r²SCAN's band gap by 0.64 eV, and the same change turns the 3.42 eV in HSE06 into 2.79 eV.", "The polarisations' onsets lie close together: their spread, from where one reaches 1 per μm to where all do, is 0.04 eV.", "Up to 10 eV, the mean ε₂, smoothed by 0.1 eV, has 5 peaks, of which the lowest in energy and the most prominent are 3.4 at 4.2 eV, 3.4 at 5.0 eV, 3.8 at 6.8 eV and 2.3 at 7.8 eV.", "Sunlight (AM1.5G) offers 3.2 mA/cm² above the band gap of 2.79 eV, of which a film 500 nm thick on a mirror, with no reflection at its front, absorbs 3.2. With only the radiative loss of a perfect absorber with that gap, a film's efficiency would be 7.2%.", "Without the coupling, by the same functional and shift, absorption would reach 1 per μm at 3.42 eV, which is at its band gap of 3.42 eV; the index at 589 nm would be 1.98; the Abbe number would be 9.4; a film's efficiency would be 1.6%.", "With an empty 5f shell, the real absorption can begin far under HSE06's gap. UO₃'s begins about 1 eV under it (Wei et al., Chem. Sci. 16, 6744, 2025), and uranyl salts absorb from 2.5 eV (Skrodzki et al., Sci. Rep. 8, 11629, 2018), though our HSE06 gives UO₂F₂ a gap of 5.0 eV. r²SCAN misplaces the f levels of Np, so the transitions from or to them are unreliable.", "HSE06's own gap with the coupling is 2.65 eV, where this spectrum takes 2.79."]}, "run_times": {"this_property": ["r²SCAN single point (20 atoms, 45 k-points): 19 s on 4 vCPUs (Intel Xeon).", "HSE06 single point with band energies (20 atoms, 45 k-points, bands at 6 k-points): 2.5 min on 16 vCPUs (Intel Xeon).", "r²SCAN+SOC single point with band energies (20 atoms, 45 k-points, with a search for the band edges over many further k-points): 6.3 min on 16 vCPUs (Intel Xeon).", "r²SCAN+SOC single point with independent-particle optics (20 atoms, 54 k-points, 3,456-point k-mesh for the optics, 172 empty bands): 39 min on 32 vCPUs (Intel Xeon).", "r²SCAN single point with independent-particle optics (20 atoms, 54 k-points, 3,456-point k-mesh for the optics, 86 empty bands): 5.1 min on 16 vCPUs (Intel Xeon).", "r²SCAN single point with independent-particle optics (20 atoms, 54 k-points, 86 empty bands, k·p interpolation between the k-points): 12 min on 4 vCPUs (Intel Xeon).", "Together these used 25 vCPU-hours."]}}